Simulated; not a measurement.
{"formula": "Li3YBi2", "space_group": "P-3m1", "property": "Bader charges", "method": {"name": "r²SCAN, with Bader's analysis of the density", "program": "our DFT code", "known_error": "In our tests on over 100 crystals, our DFT code's and VASP's mean charges of an element differed by 0.01 e in the median, and by about 0.3 e at most, in perchlorates, where our DFT code's match a calculation with all the electrons."}, "notes": ["A Bader charge is not an oxidation state: in a salt it's usually smaller, and in an alloy it also counts how the atoms share the space.", "Our own script averages the atoms' charges, and gives any maximum of the density on a bond between two like atoms of a non-metal or metalloid to those atoms.", "Electrons between the atoms, as in an electride, count as an atom's unless the density has a maximum there.", "The values leave out spin–orbit coupling."], "caution": "The crystal's structure or ground state is in some doubt; see the notes after the results.", "values": {"mean_charges_e": {"Li": 0.86, "Y": 1.72, "Bi": -2.15}, "mean_basin_volumes_Å3": {"Li": 3.9, "Y": 18.2, "Bi": 53.1}}, "structure": {"cell": {"a": 4.633, "c": 7.323}, "sites": [["Li", "1a", 0, 0, 0], ["Li", "2d", "1/3", "2/3", 0.1478], ["Y", "1b", 0, 0, 0.5], ["Bi", "2d", "1/3", "2/3", 0.7472]], "relaxed_in": "r²SCAN", "starting_structure": "a calculated one from the Materials Project"}, "ground_state": {"method": "r²SCAN", "program": "our DFT code", "energy_above_hull_meV_per_atom": 0, "magnetic_order": "none"}, "notes_on_the_results": {"notes": ["The remaining notes are on the crystal's structure and ground state.", "The ground state's bands, in r²SCAN, touch or overlap only slightly, and that functional can close a real gap.", "Spin–orbit coupling takes the ground state's density of states at the Fermi level from 0.02 to 0.07 per eV per atom."]}, "run_times": {"this_property": ["Our DFT code, r²SCAN single point with Bader charges (6 atoms, 756 k-points): 8 s on 4 vCPUs (AMD EPYC)."]}}